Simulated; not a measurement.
{"formula": "Mn2SnF6", "space_group": "C2/m", "property": "orbital make-up of the electronic states", "method": {"name": "r²SCAN+U (U = 1.7 eV on Mn), with Löwdin's projections of the states", "program": "our DFT code", "known_error": "In our tests on eleven compounds of Cr to Ni, VASP's U, which acts on other orbitals than our DFT code's, gave the d states 1 to 9 points more of the valence edge, in one made the lowest empty state another band's, and moved the d states' centre up by up to 0.4 eV and the anion's p down by up to 0.6 in the five where those were compared, while another choice of orbitals often changes a share by 10 to 60% of itself."}, "notes": ["Our DFT code projects the states on free atoms' orbitals, made orthogonal by Löwdin's method, and our own script averages over energy, so counts and shares are approximate.", "A shell's centre is the mean energy of the middle 80% of its filled states, over all its element's atoms, and its marks are the means around their 10% and 90% points. Its count includes its share of the bonds, so a formally empty shell has one too.", "What a shell has below the lowest energy that is counted, as in the 2s bands of N, O and F, is left out, so its count can be short.", "Energies are from the valence-band top, and states are counted down to −12 eV, or −17 for Sn 5s. A shell may have gaps between its marks, so its centre is a mean and needn't be a level. Weight in a distant band can pull a mark far out, and the centre too.", "The U lowers the filled states of the shell that it acts on and raises the empty ones, so these figures depend on its size.", "The shares of the highest filled and the lowest empty state are means over any states that are degenerate with them. Those within 0.3 eV can differ, since a flatter band nearby can outweigh that state.", "The rest of the states lies in shells that aren't named, such as most elements' outer s, or in no orbital, as between the atoms. Most metals' empty p shells aren't projected on, so their neighbours' counts and shares take in part of that weight.", "These states are calculated without spin–orbit coupling, which would split Sn 5p.", "The remaining notes are on the crystal's structure and ground state.", "In our tests on five chlorides and bromides, the gap in r²SCAN with a U was up to 1.5 eV too narrow. We have tested no fluoride, whose gap may be several eV too narrow.", "r²SCAN+U can choose the wrong magnetic order, or give one to a crystal that really has none."], "values": {"filled_shells": {"Mn 3d": {"electrons_per_atom": 5.1, "centre_eV": -1.94, "lower_mark_eV": -5.3, "upper_mark_eV": -0.4}, "Sn 5s": {"electrons_per_atom": 1.9, "centre_eV": -3.68, "lower_mark_eV": -7.1, "upper_mark_eV": -0.3}, "Sn 5p": {"electrons_per_atom": 0.7, "centre_eV": -4.95, "lower_mark_eV": -5.8, "upper_mark_eV": -2.7}, "F 2p": {"electrons_per_atom": 5.7, "centre_eV": -4.53, "lower_mark_eV": -6.0, "upper_mark_eV": -2.8}}, "shares_within_0.3_eV_of_the_valence_band_top_percent": {"Mn 3d": 49, "F 2p": 35, "Sn 5s": 14, "the rest": 2}, "shares_within_0.3_eV_of_the_conduction_band_bottom_percent": {"Sn 5p": 77, "F 2p": 6, "Mn 3d": 1, "the rest": 16}, "shares_of_the_highest_filled_state_percent": {"F 2p": 43, "Sn 5s": 36, "Mn 3d": 19, "the rest": 1}, "shares_of_the_lowest_empty_state_percent": {"Sn 5p": 82, "F 2p": 6, "Mn 3d": 1, "the rest": 12}}, "structure": {"cell": {"a": 10.72, "b": 4.071, "c": 7.419, "beta": 118.6}, "sites": [["Mn", "4i", 0.1752, 0, 0.6052], ["Sn", "2a", 0, 0, 0], ["F", "4i", 0.0141, 0, 0.6881], ["F", "4i", 0.2821, 0, 0.4108], ["F", "4i", 0.352, 0, 0.8933]], "relaxed_in": "r²SCAN+U (U = 1.7 eV on Mn)", "starting_structure": "a calculated one from the Alexandria database"}, "ground_state": {"method": "r²SCAN+U", "program": "our DFT code", "energy_above_hull_meV_per_atom": 75, "magnetic_order": "antiferromagnetic"}, "run_times": {"this_property": ["Our DFT code, r²SCAN+U single point with density of states (18 atoms, 80 k-points, 792-point k-mesh for the density of states, spin-polarised): 1.9 min on 16 vCPUs (AMD EPYC)."]}}